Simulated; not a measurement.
{"formula": "YCu9Ga2", "space_group": "I4_1/amd", "property": "electric field gradients and quadrupole couplings", "method": {"name": "r²SCAN", "program": "dft", "known_error": "In our tests on 74 crystals, 83 quadrupole couplings of various elements lay typically 10% from the measured ones, and within 25% four times in five, though small ones can be far off."}, "caution": "Some of these results are doubtful; see the notes after them.", "structure": {"origin_choice": 2, "cell": {"a": 9.985, "c": 6.544}, "sites": [["Y", "4a", 0, 0.75, 0.125], ["Cu", "4b", 0, 0.25, 0.375], ["Cu", "32i", 0.1223, 0.0415, 0.1802], ["Ga", "8d", 0, 0, 0.5]], "relaxed_in": "r²SCAN", "starting_structure": "a calculated one from the Alexandria database"}, "values": {"sites": null}, "ground_state": {"method": "r²SCAN", "program": "dft", "energy_above_hull_meV_per_atom": 35, "magnetic_order": "none"}, "notes_on_the_results": {"notes": ["The gradients are for atoms at rest. Vzz is the tensor's principal value of largest size, in 10²¹ V/m², and η its asymmetry. C_Q is the size of eQVzz/h, for ⁶³Cu, which has spin 3/2 and Q = −220 mb (Stone, IAEA, INDC(NDS)-0833, 2021). A site's number counts its element's sites in the structure's order. None is given as a value, since a gradient at Cu didn't settle.", "The gradient at Cu1 didn't settle, since its Vzz of about +0.17 changes by 0.07 on a coarser mesh of k-points.", "At Cu2, Vzz = +1.11 towards a neighbouring Ga and η = 0.78, so ⁶³Cu has C_Q = 5.93 MHz and its NQR line at 3.25 MHz. A coarser mesh of k-points changes it by 6%.", "By Löwdin's projections, Cu2's d orbitals hold 9.75 electrons, and dxy + dx²−y² − (dxz + dyz)/2 − dz² is 0.00, with z along the axis of Vzz. These counts move charge from anions to cations, so they compare only between sites with like neighbours, and to about 0.03 electron. A positive imbalance makes Vzz more positive, but uneven p orbitals, which aren't counted, often outweigh it.", "Vzz at other sites: Y +1.76, Ga +3.39 (with η = 0.85, so of unsure sign).", "At another element's site that isn't called unsure, a coarser mesh of k-points may change the gradient by up to a quarter, or by 0.04 × 10²¹ V/m² where it is small."]}, "run_times": {"this_property": ["r²SCAN single point with electric field gradients, 2 runs (24 atoms): 39 s (320 k-points) and 64 s (640 k-points) on 16 vCPUs (Intel Xeon).", "r²SCAN single point (24 atoms, 320 k-points): 60 s on 16 vCPUs (Intel Xeon).", "Together these used 43 vCPU-minutes."]}}